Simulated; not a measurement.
{"formula": "Zr4PdAu", "space_group": "Cmmm", "property": "Mössbauer parameters", "of": {"nucleus": "197Au"}, "method": {"name": "r²SCAN", "program": "dft", "known_error": "Those of linear gold(I) were 11 to 38% too small, and those of square-planar gold(III) up to 1.9 mm/s off, most of all where the measured one is near zero."}, "notes": ["Spin–orbit coupling is left out, which can move the gradients at and beside Au. In our tests it moved some heavy elements' by next to nothing, and Bi's in Bi₂Se₃ by over half.", "The line was fitted to shifts from −1.47 to +2.45 mm/s, so one outside that range may be further off."], "values": {"sites": {"Au": {"isomer_shift_mm_per_s": null, "quadrupole_splitting_mm_per_s": -2.09, "Vzz_1e21_V_per_m2": -19.7, "asymmetry": 0.08, "Vzz_axis": "along b"}}}, "structure": {"cell": {"a": 4.608, "b": 11.658, "c": 4.605}, "sites": [["Zr", "4i", 0, 0.341, 0], ["Zr", "4j", 0, 0.1585, 0.5], ["Pd", "2a", 0, 0, 0], ["Au", "2c", 0.5, 0, 0.5]], "relaxed_in": "r²SCAN", "starting_structure": "a calculated one from the Open Quantum Materials Database"}, "ground_state": {"method": "r²SCAN", "program": "dft", "energy_above_hull_meV_per_atom": 10, "magnetic_order": "none"}, "notes_on_the_results": {"notes": ["The parameters are for atoms at rest. Velocities are for the γ ray of 77.3 keV. The splitting has the sign of eQVzz, for the ground level's tabulated quadrupole moment Q of +547 mb (Stone, IAEA, INDC(NDS)-0833, 2021).", "At Au the isomer shift comes out as +6.05 mm/s.", "By Löwdin's projections in the DFT code, Au's d orbitals hold 9.56 electrons, and dxy + dx²−y² − (dxz + dyz)/2 − dz² is −0.01, with z along the axis of Vzz. These counts move charge from anions to cations, so they compare only between sites with like neighbours, and to about 0.03 electron. A positive imbalance makes Vzz more positive, but uneven p orbitals, which aren't counted, often outweigh it.", "The isomer shift is against a source in Pt, from the density at the nucleus by a straight line that is fitted to the measured shifts of 12 sites. It misses those by nearly a fifth of their range, so the shift isn't given as a value.", "The remaining notes are on the crystal's structure and ground state.", "Another structure of this formula, one from OQMD in space group P4/mmm, lies 5 meV per atom below the crystal."]}, "run_times": {"this_property": ["r²SCAN single point with electric field gradients (6 atoms, 3,240 k-points): 2.5 min on 4 vCPUs (Intel Xeon).", "r²SCAN single point with electric field gradients on a coarser k-mesh as a check (6 atoms, 1,512 k-points): 69 s on 4 vCPUs (Intel Xeon).", "r²SCAN single point (6 atoms, 864 k-points): 23 s on 4 vCPUs (AMD EPYC).", "Together these used 16 vCPU-minutes."]}}